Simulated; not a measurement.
{"formula": "Fr3BiF8", "space_group": "P6_3mc", "property": "relaxed structure and formation energy", "method": {"name": "r²SCAN", "program": "dft", "known_error": "On oxides and halides in our tests, it missed measured formation enthalpies by 0.07 eV per atom and volumes by 1% on average."}, "notes": ["A learned potential took the relaxation's first steps, and DFT finished it. No distortion of lower symmetry was looked for, except any that an order of spins or orbitals brings, so the crystal may be unstable against one.", "The values with spin–orbit coupling rest on a further run, with no atom moved. All the others leave it out. In our tests on four compounds of Pb, formation energies lay 0.12 eV per atom below measured enthalpies on average without the coupling, and 0.03 below with it.", "The hull is built from a list of measured and predicted phases of these elements, in the same method. Most of those were relaxed by a learned potential and then loosely by DFT, which in a few left the potential's cell as it was.", "A label such as F1 counts that element's sites, in the structure's order.", "The formation energy is relative to bcc Fr (a calculated form, as the solid has never been made), rhombohedral Bi and F₂ molecules.", "Our list of phases has no other structure of this formula, so none was compared.", "Nearly all the compounds of Fr from which the hull is built are copies of like elements' compounds, so a missing competing phase is likelier than usual.", "Francium has no stable isotope, so this crystal is radioactive.", "The gap of a halide in r²SCAN is typically 25 to 35% too narrow, by our tests."], "structure": {"cell": {"a": 9.224, "c": 7.184}, "sites": [["Fr", "6c", 0.1582, 0.8418, 0], ["Bi", "2b", "1/3", "2/3", 0.4965], ["F", "2a", 0, 0, 0.2538], ["F", "2b", "1/3", "2/3", 0.7856], ["F", "6c", 0.2091, 0.7909, 0.574], ["F", "6c", 0.4326, 0.5674, 0.3134]], "relaxed_in": "r²SCAN", "before_relaxation": {"source": "a guess, made by putting other elements into another crystal's structure, with its cell estimated from like compounds, by learned potentials and a fit to DFT's volumes", "space_group": "P6_3mc", "cell": {"a": 9.263, "c": 7.173}, "sites": [["Fr", "6c", 0.1571, 0.8429, 0], ["Bi", "2b", "1/3", "2/3", 0.4967], ["F", "2a", 0, 0, 0.2453], ["F", "2b", "1/3", "2/3", 0.794], ["F", "6c", 0.2065, 0.7935, 0.577], ["F", "6c", 0.4346, 0.5654, 0.3083]]}}, "values": {"formation_energy_eV_per_atom": -2.583, "energy_above_hull_meV_per_atom": 0, "band_gap_eV": 1.48, "gap_is_direct": true, "least_direct_gap_eV": 1.48, "density_g_per_cm3": 6.46, "volume_Å3_per_atom": 22.05, "magnetic_order": "none", "formation_energy_with_spin_orbit_eV_per_atom": -2.54, "band_gap_with_spin_orbit_eV": 1.46, "least_direct_gap_with_spin_orbit_eV": 1.46, "dimensions_of_bonding": 3, "is_polar": true, "nearest_neighbours_Å": {"Bi–F": 2.06, "Fr–F": 3.06}, "neighbours": {"Fr": "10 F at 3.06 to 3.63 Å [1 more F at 4.20 Å]", "Bi": "7 F (6 at 2.06 and 1 at 2.08 Å)", "F1": "6 Fr (3 at 3.09 and 3 at 3.12 Å)", "F2": "1 Bi at 2.08 Å and 3 Fr at 3.19 Å", "F3": "1 Bi at 2.06 Å and 3 Fr (2 at 3.06 and 1 at 3.17 Å)", "F4": "1 Bi at 2.06 Å and 4 Fr (2 at 3.31 and 2 at 3.63 Å)"}, "lowest_mixture_of_other_formulas": [{"formula": "FrBiF6", "space_group": "R-3", "share_of_atoms": 0.667, "formation_energy_eV_per_atom": -2.392, "structure_is_by_analogy": true}, {"formula": "FrF", "space_group": "Fm-3m", "share_of_atoms": 0.333, "formation_energy_eV_per_atom": -2.761, "structure_is_by_analogy": true}], "energy_above_that_mixture_meV_per_atom": -68}, "notes_on_the_results": {"notes": ["The relaxed crystal is itself among the listed phases, one built by analogy with a form of Cs₃BiF₈.", "No moments survive from a start with parallel spins.", "The band gap is direct, at Γ. The valence bands are as high at K, to within 0.01 eV."]}, "run_times": {"relaxation_and_ground_state": ["The learned potential PET-MAD, first guess at the structure, which DFT may not use (24 atoms): 13 s on 4 vCPUs (AMD EPYC).", "r²SCAN single point, 3 runs (24 atoms): from 54 s (3×3×3 k-mesh) to 3.4 min (36 k-points, spin-polarised) on 4 vCPUs (Intel Xeon), summing to 6.4 min.", "r²SCAN relaxation (24 atoms, 80 k-points, 8 steps): 3.2 min on 16 vCPUs (Intel Xeon).", "r²SCAN single point with band energies (24 atoms, 36 k-points, bands at 41 k-points): 63 s on 16 vCPUs (Intel Xeon).", "r²SCAN single point with band energies (24 atoms, 36 k-points, bands at 12 k-points): 2.2 min on 4 vCPUs (Intel Xeon).", "r²SCAN+SOC single point with band energies (24 atoms, 3×3×3 k-mesh, bands at 11 k-points): 4.7 min on 16 vCPUs (Intel Xeon).", "Together these used 3.0 vCPU-hours."]}}